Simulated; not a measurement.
{"formula": "Ta4AlC3", "space_group": "P6_3/mmc", "property": "a calculation that gave no result", "of": "the optical frequencies, with the atoms that move in each", "method": {"name": "lattice dynamics at Γ, starting from the crystal as relaxed in PBE0", "program": "our DFT code", "in_general": "The harmonic frequencies at the zone centre of the primitive cell are calculated in the ground state's own method and magnetic order, for a metal or an insulator. They leave out the longitudinal shift, anharmonicity and the rest of the zone, so they can't show that a crystal is stable. Against 15 or more crystals' measurements, r²SCAN's and HSE06's highest frequency was typically 2 or 3% off, more if soft. Our DFT code gives the force constants, or VASP the forces on displaced atoms, from which our own scripts take them. The scripts impose the crystal's symmetry and the acoustic sum rule, and find the modes.", "caveats": ["Two forms have this group. This is β, with some Ta in trigonal prisms of C, and α is calculated apart."]}, "notes": ["Its times may leave out other runs that it had begun."], "structure": {"cell": {"a": 3.081, "c": 24.552}, "sites": [["Ta", "4f", "1/3", "2/3", 0.0546], ["Ta", "4f", "1/3", "2/3", 0.6594], ["Al", "2c", "1/3", "2/3", 0.25], ["C", "2a", 0, 0, 0], ["C", "4e", 0, 0, 0.1101]], "relaxed_in": "PBE0", "starting_structure": "a calculated one from the Materials Project"}, "notes_on_the_results": {"notes": ["It stopped with an error."]}, "run_times": {"this_calculation": ["Our DFT code, PBE0 finite-difference Γ-point phonons with their ground state, stopped by an error (16 atoms, 512 k-points): 51 min on 32 vCPUs (AMD EPYC)."]}}